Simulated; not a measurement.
{"formula": "Hf2GeSb", "space_group": "P6_3/mmc", "property": "optical response and colour of a metal", "method": {"name": "r²SCAN", "program": "dft", "known_error": "In our tests on 21 metals, its reflectance near 633 nm missed the measured one by 4 percentage points in the median, but by 19 to 28 in copper, TiN and AuAl₂, and in an earlier test by 38 in VN."}, "notes": ["The spectrum is that of independent particles, without local fields or spin–orbit coupling. The free electrons' damping isn't calculated, but taken as 0.1 eV. The transitions between bands are smeared by 0.1 eV, and their lifetimes, which would smooth peaks and dips, are left out.", "A reflectance is a flat surface's at normal incidence, and the colour is that of its mirror reflection in daylight. They and ε are means over polarisations. The film is free-standing and has that mean ε, and the sunlight is AM1.5G. The sphere is far smaller than the wavelength, and a value for a range is a mean over photon energy. The dip is the lowest clear local minimum from 390 to 750 nm, and its place is only rough.", "The lowest plasmon is taken as the first energy at which ε₁ rises through zero with an ε₂ under 2, or under 5 if that zero is sharp. The strongest peak of energy loss can lie far higher. Over 8 eV ε₁ often grazes zero, so the plasmon can be many eV wide, and another zero could have counted. Its energy hasn't been tested against measurement."], "values": {"unscreened_plasma_energy_of_free_electrons_eV": 3.89, "least_unscreened_plasma_energy_over_polarisations_eV": 2.28, "polarisation_of_plasmon_and_onset": "across c", "lowest_plasmon_eV": 17.78, "interband_onset_eV": null, "reflectance_percent": {"450 nm": 43, "550 nm": 48, "633 nm": 44, "650 nm": 43}, "permittivity_at_633_nm": {"ε1": 14, "ε2": 18}, "dip_in_reflectance": {"wavelength_nm": 400, "reflectance_percent": 42}, "interband_ε2": {"0.5 eV": 11, "0.75 eV": 10, "1 eV": 13, "1.25 eV": 14, "1.5 eV": 14, "2 eV": 19, "3 eV": 12, "5 eV": 13}, "colour_CIELAB": {"L*": 74, "a*": -3, "b*": 3, "C*": 4}, "sunlight_absorbed_by_an_opaque_piece_percent": 53, "daylight_through_a_10_nm_film_percent": 23, "width_of_hyperbolic_range_eV": 0.18, "absorption_of_a_small_sphere_in_water_um2_per_um3": {"400 to 700 nm": 11, "700 to 1350 nm": 6.7}, "mean_interband_ε2_from_800_to_2500_nm": 12}, "structure": {"cell": {"a": 3.924, "c": 13.189}, "sites": [["Hf", "4f", "1/3", "2/3", 0.6099], ["Ge", "2a", 0, 0, 0], ["Sb", "2c", "1/3", "2/3", 0.25]], "relaxed_in": "r²SCAN", "starting_structure": "a guess, made by putting other elements into another crystal's structure, and relaxing or resizing it with learned potentials"}, "ground_state": {"method": "r²SCAN", "program": "dft", "energy_above_hull_meV_per_atom": 0, "magnetic_order": "none"}, "notes_on_the_results": {"notes": ["The free electrons' plasma energy is 3.89 eV (4.5 across c and 2.3 along c). The plasmon is given for light polarised across c, where the crystal conducts best. That polarisation's ε₁ first rises through zero at 1.06 eV, but with an ε₂ of 13 that is too damped to count as a plasmon. The lowest zero that is sharp, or has little loss, is the plasmon at 17.78 eV.", "Up to 8 eV, the mean ε₂ of the transitions between bands has local peaks of 22 at 2.2 eV and 16 at 3.7 eV. For light polarised across c, the ε₂ of the transitions between bands is already over 1 at 0.3 eV, the lowest energy that is looked at, so no onset is given. A clear window, in which it stays under 1 just above the plasmon, is looked for only where the plasmon lies under 5 eV.", "At 633 nm, by axis, ε is 8.5 + 11i across c and 24 + 31i along c. Depending on the polarisation, it reflects 38% across c and 56% along c, a contrast of 18 points.", "The absorption of a small sphere of it in water has no strong, clear peak between 0.5 and 5 eV, but rises to 41 μm² per μm³ by 5 eV. The sphere's plasmon needs ε₁ near −3.5 and a small ε₂.", "From 0.59 eV to 0.77 eV the crystal is hyperbolic: ε₁ is negative for one polarisation and positive for another, and in both larger in size than ε₂. The loss matters least at 0.65 eV, where ε is −27 + 18i across c and 15 + 9.9i along c. Its lower end is set by the positive ε₁, and just beyond it ε is 10 + 11i along c. Its upper end is set by the negative ε₁, and just beyond it ε is −14 + 15i across c."]}, "run_times": {"this_property": ["r²SCAN single point with independent-particle optics (8 atoms, 484 k-points, 153 bands, k·p interpolation between the k-points): 1.8 min on 4 vCPUs (AMD EPYC)."]}}